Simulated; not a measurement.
{"formula": "V2FeCoP2", "space_group": "Pmc2_1", "property": "Bader charges", "method": {"name": "r²SCAN, with Bader's analysis of the density", "program": "our DFT code", "known_error": "In our tests on over 100 crystals, our DFT code's and VASP's mean charges of an element differed by 0.01 e in the median, and by about 0.3 e at most, in perchlorates, where our DFT code's match a calculation with all the electrons."}, "notes": ["A Bader charge is not an oxidation state: in a salt it's usually smaller, and in an alloy it also counts how the atoms share the space.", "Our own script averages the atoms' charges, and gives any maximum of the density on a bond between two like atoms of a non-metal or metalloid to those atoms.", "Electrons between the atoms, as in an electride, count as an atom's unless the density has a maximum there.", "The remaining notes are on the crystal's structure and ground state.", "r²SCAN puts the magnetic metals Cr, Fe and Co too low in energy beside many of their compounds, so one that has been made can seem unstable, most of all where that element is among its competing phases.", "r²SCAN can give a metal moments that are too large, or that the real one lacks, and can choose the wrong order."], "values": {"mean_charges_e": {"V": 1.19, "Fe": 0.01, "Co": -0.16, "P": -1.11}, "mean_basin_volumes_Å3": {"V": 9.3, "Fe": 10.2, "Co": 10.4, "P": 14.3}}, "structure": {"cell": {"a": 3.492, "b": 6.631, "c": 5.846}, "sites": [["V", "2a", 0, 0.078, 0], ["V", "2b", 0.5, 0.4258, 0.0522], ["Fe", "2a", 0, 0.31, 0.3884], ["Co", "2b", 0.5, 0.1869, 0.6715], ["P", "2a", 0, 0.374, 0.7594], ["P", "2b", 0.5, 0.1276, 0.2961]], "relaxed_in": "r²SCAN", "starting_structure": "a guess, made by putting other elements into another crystal's structure, and relaxing or resizing it with learned potentials"}, "ground_state": {"method": "r²SCAN", "program": "our DFT code", "energy_above_hull_meV_per_atom": 2, "magnetic_order": "antiferromagnetic"}, "run_times": {"this_property": ["Our DFT code, r²SCAN single point with Bader charges (24 atoms, 336 k-points, spin-polarised): 2.4 min on 16 vCPUs (AMD EPYC)."]}}